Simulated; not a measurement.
{"material": "Hf0.5Zr0.5O2 with Y on 3.12% of the cation sites, Sc on 3.12% of the cation sites and compensating vacancies on 1.56% of the O sites, stress-free", "wanted": "its permittivity, stiffness and piezoelectric constants", "series": ["Hf0.5Zr0.5O2 with 1 X on cation sites, 1 Sc on cation sites and 1 anion vacancy, in a cell of 32 formula units, stress-free: the element X changes", "Hf0.5Zr0.5O2 with 1 Y on cation sites, 1 X on cation sites and 1 anion vacancy, in a cell of 32 formula units, stress-free: the element X changes", "Fluorite oxides with 1 Y on cation sites, 1 Sc on cation sites and 1 anion vacancy, in a cell of 32 formula units, stress-free: the host changes", "Hf0.5Zr0.5O2 with n Y on cation sites, n Sc on cation sites and n anion vacancies, in a cell of 32 formula units, stress-free: the number n changes"], "method": "Plane-wave PAW DFT in our DFT code, at 0 K, in a neutral periodic cell of 32 formula units, Hf15Zr15YScO63, with a smooth cutoff centred at 570 eV (510 in HSE06). Structures were searched with the learned potential PET-MAD, and relaxed on the forces of r²SCAN+rVV10. The cations are in one fixed quasi-random arrangement. Vacancies and guest anions are on the lowest sites that a search of each stress-free phase found. The search for the tetragonal phase leans against forms in which Hf and Zr lose their eighth bond, so such a form can lie lower. The cell's edges are relaxed and its angles held, but for the monoclinic one. Values in r²SCAN, PBEsol, LDA and HSE06 are each relaxed again in that functional, on its own lattice. Gaps are between the last filled and the first empty level on four k-points that include Γ, after a search for lower electronic states. Optical permittivities and Born charges are by perturbation theory, on k-points that our DFT code refines. The ions' harmonic response, the stiffness and the Berry phases are by finite differences on the k-point (¼, ¼, ¼), and in HSE06 on those four points.", "definitions": "Permittivities are relative and at fixed strain, stiffnesses are at fixed field, and piezoelectric constants are the proper ones. All are those of one domain, with no part from moving walls, hopping defects or a change of phase. Axes 1, 2 and 3 are x, y and z, which lie along or near each cell's a, b and c. In the polar phase a is the long axis, and c points along the polarisation as counted from the fluorite structure. The tetragonal phase has a cell like the fluorite's, and its fourfold axis is that of its largest shift, which is usually a. d33f is along c, with the plane across it clamped. A mean is a third of the trace. The effective polar frequency is that at which one vibration with all the Born charges' strength would give the ions' part of the permittivity. The shifts are means along axis 3, for a field or a strain along it, and linearity is tested only there. Coordinations are Hoppe's effective ones.", "known_errors": ["Mean errors of r²SCAN+rVV10 against measurements at room temperature, with marks that were set beforehand: monoclinic and polar fluorites' static permittivity, 17% on 4 values (mark 25%); bulk yttria-stabilised zirconia's static permittivity, 21% on 4 values (mark 20%) and 44% on 1 change with doping, which misses; doped tetragonal and cubic films' static permittivity, 41% on 6 values (mark 25%), which misses; yttria-stabilised zirconia's optical permittivity, 9% on 1 value (mark 10%).", "For HfO2 and its alloys alone, the sizes were off by these amounts: static permittivity −31 to +145% (8 values).", "For ZrO2 and its alloys alone, the sizes were off by these amounts: static permittivity −11 to +27% (6 values); optical permittivity +9% (1 value).", "Laboratories differ by up to about half on these permittivities. Stiffnesses, piezoelectric constants, strained films and uncompensated vacancies weren't checked against measurements.", "Against denser k-meshes, in one or two doped cells, the semilocal permittivities, stiffnesses and e33 moved by 0.2% at most, and the shears' e by under 2%, but the one k-point splits tetragonal HfO2's two equal principal values by up to 6%.", "In 16 polar cells VASP, along our DFT code's patterns of shifts, differed on average by 2.9% in the ions' part of ε33, 3.7% in e33 and 0.6% in C33.", "In 3 doped hafnias, the standard deviation between two or three quasi-random arrangements was 0 to 2% in the monoclinic phase's mean static permittivity, 1 to 5% in the polar one's, 18 to 39% in the tetragonal one's and 7 to 43% in e33.", "In 5 doped zirconias, the standard deviation between two or three quasi-random arrangements was 0 to 1% in the monoclinic phase's mean static permittivity, 1 to 10% in the polar one's, 2 to 7% in the tetragonal one's and 3 to 32% in e33."], "doubts": ["Some of these results are doubtful; see the notes after them."], "phases": {"polar orthorhombic (Pca2₁)": {"mean_static_permittivity": {"r²SCAN+rVV10": 22.6, "r²SCAN": 23.3, "PBEsol": 23.9, "LDA": 22.6, "HSE06": 22.4}, "static_permittivity_11_22_33": {"r²SCAN+rVV10": [19.8, 23.9, 24.2], "r²SCAN": [20.3, 24.8, 24.9], "PBEsol": [21.0, 25.8, 25.1], "LDA": [19.8, 24.2, 23.7], "HSE06": [19.5, 23.7, 24.1]}, "mean_optical_permittivity": {"r²SCAN+rVV10": 4.83, "r²SCAN": 4.81, "PBEsol": 5.25, "LDA": 5.26, "HSE06": 4.49}, "e33_C_per_m2": {"r²SCAN+rVV10": -1.35, "r²SCAN": -1.19, "PBEsol": -1.27, "LDA": -1.46, "HSE06": -1.16}, "e31_C_per_m2": {"r²SCAN+rVV10": -1.31, "r²SCAN": -1.56, "PBEsol": -1.27, "LDA": -0.95, "HSE06": -1.62}, "e32_C_per_m2": {"r²SCAN+rVV10": -1.47, "r²SCAN": -1.46, "PBEsol": -1.4, "LDA": -1.36, "HSE06": -1.39}, "e15_C_per_m2": {"r²SCAN+rVV10": -0.19, "r²SCAN": -0.24, "PBEsol": -0.19, "LDA": -0.12, "HSE06": -0.26}, "e24_C_per_m2": {"r²SCAN+rVV10": 0.67, "r²SCAN": 0.67, "PBEsol": 0.71, "LDA": 0.74, "HSE06": 0.58}, "d33_pm_per_V": {"r²SCAN+rVV10": -2.2, "r²SCAN": -1.5, "PBEsol": -2.1, "LDA": -2.8, "HSE06": -1.4}, "d31_pm_per_V": {"r²SCAN+rVV10": -1.9, "r²SCAN": -3.1, "PBEsol": -1.9, "LDA": -0.5, "HSE06": -3.5}, "d32_pm_per_V": {"r²SCAN+rVV10": -2.3, "r²SCAN": -2.1, "PBEsol": -2.3, "LDA": -2.3, "HSE06": -1.8}, "d15_pm_per_V": {"r²SCAN+rVV10": -2.2, "r²SCAN": -3.0, "PBEsol": -2.4, "LDA": -1.3, "HSE06": -3.3}, "d24_pm_per_V": {"r²SCAN+rVV10": 7.8, "r²SCAN": 7.9, "PBEsol": 8.9, "LDA": 8.8, "HSE06": 6.7}, "d33f_pm_per_V": {"r²SCAN+rVV10": -3.5, "r²SCAN": -3.08, "PBEsol": -3.44, "LDA": -3.8, "HSE06": -2.92}, "C11_C22_C33_GPa": {"r²SCAN+rVV10": [378, 390, 387], "r²SCAN": [357, 388, 389], "PBEsol": [363, 375, 372], "LDA": [397, 394, 385], "HSE06": [353, 399, 399]}, "C23_C13_C12_GPa": {"r²SCAN+rVV10": [130, 117, 151], "r²SCAN": [129, 108, 140], "PBEsol": [128, 116, 147], "LDA": [137, 133, 166], "HSE06": [131, 105, 138]}, "C44_C55_C66_GPa": {"r²SCAN+rVV10": [86, 85, 121], "r²SCAN": [85, 80, 116], "PBEsol": [80, 80, 114], "LDA": [85, 88, 124], "HSE06": [88, 79, 116]}, "Hill_bulk_and_shear_moduli_GPa": {"r²SCAN+rVV10": [217, 107], "r²SCAN": [210, 104], "PBEsol": [210, 101], "LDA": [227, 107], "HSE06": [210, 106]}, "gap_eV": {"r²SCAN+rVV10": 3.88, "r²SCAN": 3.96, "PBEsol": 3.5, "LDA": 3.46, "HSE06": 5.11}, "lattice_constants_A": {"r²SCAN+rVV10": [5.251, 5.05, 5.084], "r²SCAN": [5.267, 5.061, 5.099], "PBEsol": [5.243, 5.044, 5.077], "LDA": [5.197, 5.007, 5.035], "HSE06": [5.257, 5.056, 5.092]}, "what_explains_them_in_r²SCAN+rVV10": {"volume_per_cation_site_A3": 33.71, "density_g_per_cm3": 7.986, "by_element": {"Y": {"coordination": 6.8, "bond_A": 2.262, "bader_charge_e": 2.25, "mean_born_charge_e": 3.99, "shift_against_O_pm_per_MV_per_cm": 0.92, "shift_against_O_pm_per_percent_of_strain": -1.53}, "Hf": {"coordination": 6.7, "bond_A": 2.131, "bader_charge_e": 2.73, "mean_born_charge_e": 5.21, "shift_against_O_pm_per_MV_per_cm": 0.77, "shift_against_O_pm_per_percent_of_strain": -1.0}, "Zr": {"coordination": 6.6, "bond_A": 2.142, "bader_charge_e": 2.69, "mean_born_charge_e": 5.3, "shift_against_O_pm_per_MV_per_cm": 0.82, "shift_against_O_pm_per_percent_of_strain": -1.01}, "Sc": {"coordination": 5.8, "bond_A": 2.116, "bader_charge_e": 2.1, "mean_born_charge_e": 3.83, "shift_against_O_pm_per_MV_per_cm": 0.98, "shift_against_O_pm_per_percent_of_strain": -1.46}, "O": {"coordination": 3.4, "bond_A": 2.137, "bader_charge_e": -1.36, "mean_born_charge_e": -2.63}}, "largest_shear_stress_that_the_held_shape_leaves_GPa": 0.9, "anions'_mean_polar_shift_A": 0.272, "vacancies'_and_guest_anions'_sites": [{"what": "anion vacancy", "bonded_sites": ["Hf", "Sc", "Zr"], "nearest_dopant_A": 2.0}], "effective_polar_frequency_per_cm": 307, "ions'_part_of_the_permittivity_33": {"linear": 19.4, "between fields of ±1 MV/cm": 19.4}, "with_the_ions_clamped": {"e33_C_per_m2": 0.6, "C33_GPa": 432}, "ions'_part_of_e33_C_per_m2": {"linear": -1.95, "between strains of ±0.5%": -1.95}}}, "tetragonal (P4₂/nmc)": {"mean_static_permittivity": {"r²SCAN+rVV10": 51.3, "r²SCAN": 36.3, "PBEsol": 55.3, "LDA": 41.1, "HSE06": 55.5}, "static_permittivity's_principal_values": {"r²SCAN+rVV10": [19.0, 63.9, 71.0], "r²SCAN": [19.8, 38.5, 50.6], "PBEsol": [20.4, 68.1, 77.4], "LDA": [20.8, 49.3, 53.1], "HSE06": [19.2, 71.5, 75.9]}, "mean_optical_permittivity": {"r²SCAN+rVV10": 4.89, "r²SCAN": 4.8, "PBEsol": 5.33, "LDA": 5.35, "HSE06": 4.55}, "Hill_bulk_and_shear_moduli_GPa": {"r²SCAN+rVV10": [193, 65]}, "gap_eV": {"r²SCAN+rVV10": 4.55, "r²SCAN": 4.51, "PBEsol": 4.08, "LDA": 4.06, "HSE06": 5.73}, "lattice_constants_A": {"r²SCAN+rVV10": [5.173, 5.071, 5.074], "r²SCAN": [5.22, 5.113, 5.091], "PBEsol": [5.158, 5.064, 5.066], "LDA": [5.093, 5.023, 5.026], "HSE06": [5.178, 5.075, 5.076]}, "share_of_Hf_and_Zr_with_eight_bonds_of_those_that_vacancies_allow": {"r²SCAN+rVV10": 1.0, "r²SCAN": 0.53, "PBEsol": 1.0, "LDA": 1.0, "HSE06": 1.0}, "what_explains_them_in_r²SCAN+rVV10": {"volume_per_cation_site_A3": 33.27, "density_g_per_cm3": 8.091, "by_element": {"Y": {"coordination": 7.7, "bond_A": 2.315, "bader_charge_e": 2.26, "mean_born_charge_e": 3.98, "shift_against_O_pm_per_MV_per_cm": 1.31}, "Hf": {"coordination": 6.6, "bond_A": 2.141, "bader_charge_e": 2.74, "mean_born_charge_e": 5.3, "shift_against_O_pm_per_MV_per_cm": 2.66}, "Zr": {"coordination": 6.8, "bond_A": 2.157, "bader_charge_e": 2.7, "mean_born_charge_e": 5.38, "shift_against_O_pm_per_MV_per_cm": 2.34}, "Sc": {"coordination": 6.0, "bond_A": 2.138, "bader_charge_e": 2.11, "mean_born_charge_e": 3.89, "shift_against_O_pm_per_MV_per_cm": 2.38}, "O": {"coordination": 3.4, "bond_A": 2.152, "bader_charge_e": -1.36, "mean_born_charge_e": -2.67}}, "largest_shear_stress_that_the_held_shape_leaves_GPa": 0.3, "anions'_mean_tetragonal_shift_along_a_b_c_A": [0.24, 0.02, 0.02], "vacancies'_and_guest_anions'_sites": [{"what": "anion vacancy", "bonded_sites": ["Hf", "Sc", "Zr", "Zr"], "nearest_dopant_A": 2.1}], "effective_polar_frequency_per_cm": 192, "ions'_part_of_the_permittivity_33": {"linear": 61.7, "between fields of ±1 MV/cm": 61.4}}}, "monoclinic (P2₁/c)": {"mean_static_permittivity": {"r²SCAN+rVV10": 18.2, "r²SCAN": 18.6, "PBEsol": 19.1, "LDA": 18.1, "HSE06": 17.9}, "static_permittivity's_principal_values": {"r²SCAN+rVV10": [15.2, 19.0, 20.4], "r²SCAN": [15.6, 19.4, 20.8], "PBEsol": [16.0, 19.9, 21.6], "LDA": [15.1, 18.8, 20.5], "HSE06": [15.3, 18.5, 19.8]}, "mean_optical_permittivity": {"r²SCAN+rVV10": 4.68, "r²SCAN": 4.64, "PBEsol": 5.06, "LDA": 5.07, "HSE06": 4.33}, "Hill_bulk_and_shear_moduli_GPa": {"r²SCAN+rVV10": [179, 96]}, "gap_eV": {"r²SCAN+rVV10": 4.0, "r²SCAN": 4.05, "PBEsol": 3.58, "LDA": 3.55, "HSE06": 5.2}, "lattice_constants_A": {"r²SCAN+rVV10": [5.276, 5.125, 5.212], "r²SCAN": [5.31, 5.148, 5.211], "PBEsol": [5.283, 5.127, 5.199], "LDA": [5.229, 5.082, 5.165], "HSE06": [5.312, 5.153, 5.194]}, "what_explains_them_in_r²SCAN+rVV10": {"angles_deg": [90.0, 90.0, 99.2], "volume_per_cation_site_A3": 34.79, "density_g_per_cm3": 7.738, "by_element": {"Y": {"coordination": 6.7, "bond_A": 2.251, "bader_charge_e": 2.24, "mean_born_charge_e": 3.95, "shift_against_O_pm_per_MV_per_cm": 0.48}, "Hf": {"coordination": 6.7, "bond_A": 2.127, "bader_charge_e": 2.72, "mean_born_charge_e": 5.15, "shift_against_O_pm_per_MV_per_cm": 0.52}, "Zr": {"coordination": 6.6, "bond_A": 2.138, "bader_charge_e": 2.68, "mean_born_charge_e": 5.23, "shift_against_O_pm_per_MV_per_cm": 0.54}, "Sc": {"coordination": 5.9, "bond_A": 2.111, "bader_charge_e": 2.09, "mean_born_charge_e": 3.8, "shift_against_O_pm_per_MV_per_cm": 0.47}, "O": {"coordination": 3.4, "bond_A": 2.135, "bader_charge_e": -1.35, "mean_born_charge_e": -2.59}}, "largest_shear_stress_that_the_held_shape_leaves_GPa": 0.7, "vacancies'_and_guest_anions'_sites": [{"what": "anion vacancy", "bonded_sites": ["Hf", "Sc", "Zr"], "nearest_dopant_A": 2.1}], "effective_polar_frequency_per_cm": 346, "ions'_part_of_the_permittivity_33": {"linear": 14.2, "between fields of ±1 MV/cm": 14.2}}}}, "changes": {"from": "Hf0.5Zr0.5O2, stress-free", "the polar phase's mean static permittivity": {"r²SCAN+rVV10": -0.3, "r²SCAN": -0.3, "PBEsol": -0.3, "LDA": -0.1, "HSE06": -0.3, "methods_agree_on_the_sign": "too close to tell"}, "the polar phase's e33, in C/m²": {"r²SCAN+rVV10": 0.17, "r²SCAN": 0.18, "PBEsol": 0.17, "LDA": 0.15, "HSE06": 0.19, "methods_agree_on_the_sign": "yes"}, "the polar phase's d33 with its plane clamped, in pm/V": {"r²SCAN+rVV10": 0.38, "r²SCAN": 0.4, "PBEsol": 0.38, "LDA": 0.36, "HSE06": 0.4, "methods_agree_on_the_sign": "yes"}, "the tetragonal phase's mean static permittivity": {"r²SCAN+rVV10": -8.9, "r²SCAN": -41.0, "PBEsol": -8.1, "LDA": -5.1, "HSE06": -7.4, "methods_agree_on_the_sign": "yes"}, "the monoclinic phase's mean static permittivity": {"r²SCAN+rVV10": -0.3, "r²SCAN": -0.2, "PBEsol": -0.3, "LDA": -0.4, "HSE06": -0.2, "methods_agree_on_the_sign": "too close to tell"}}, "r²SCAN+rVV10_structure_of_the_polar_phase": {"cell_A": [[10.503, 0.0, 0.0], [0.0, 10.1, 0.0], [0.0, 0.0, 10.168]], "fractional_positions": {"Y": "0.9880 0.9956 0.9976", "Hf": "0.9832 0.9902 0.5021; 0.0172 0.7595 0.2509; 0.9828 0.4912 0.4985; 0.0177 0.2570 0.7500; 0.7351 0.7563 0.5002; 0.7332 0.2570 0.4984; 0.4984 0.7640 0.7398; 0.5143 0.7597 0.2491; 0.4872 0.4914 0.0016; 0.4866 0.4900 0.5030; 0.5185 0.2602 0.7519; 0.2662 0.9911 0.2482; 0.2335 0.7575 0.9997; 0.2313 0.7587 0.4979; 0.2336 0.2628 0.0039", "Zr": "0.0130 0.7537 0.7504; 0.9829 0.4917 0.9986; 0.0172 0.2598 0.2503; 0.7648 0.9888 0.7471; 0.7673 0.9943 0.2558; 0.7406 0.7667 0.0170; 0.7654 0.4926 0.2518; 0.7352 0.2597 0.0018; 0.4838 0.9928 0.9962; 0.4839 0.9949 0.4977; 0.5142 0.2597 0.2499; 0.2595 0.9928 0.7496; 0.2678 0.4891 0.7506; 0.2672 0.4936 0.2515; 0.2340 0.2580 0.4993", "Sc": "0.7764 0.4695 0.7393", "O": "0.8583 0.8494 0.8732; 0.8814 0.8515 0.6244; 0.8684 0.8545 0.3787; 0.8794 0.8523 0.1336; 0.9168 0.5922 0.8221; 0.8189 0.5881 0.5666; 0.9354 0.5903 0.3196; 0.8145 0.5902 0.0693; 0.8733 0.3447 0.8740; 0.8854 0.3493 0.6219; 0.8648 0.3564 0.3756; 0.8839 0.3605 0.1258; 0.9307 0.0868 0.8005; 0.8117 0.0842 0.5619; 0.9356 0.0905 0.3228; 0.8116 0.0958 0.0790; 0.6145 0.8606 0.8728; 0.6286 0.8908 0.6245; 0.6150 0.8915 0.3757; 0.6321 0.9001 0.1267; 0.5754 0.6522 0.5856; 0.6838 0.6624 0.3210; 0.5717 0.6583 0.0718; 0.6207 0.3987 0.8741; 0.6339 0.3875 0.6237; 0.6161 0.3955 0.3761; 0.6326 0.3947 0.1260; 0.6784 0.1523 0.8254; 0.5660 0.1588 0.5723; 0.6806 0.1611 0.3224; 0.5622 0.1623 0.0679; 0.3612 0.8556 0.8709; 0.3776 0.8574 0.6193; 0.3644 0.8550 0.3714; 0.3864 0.8559 0.1212; 0.4453 0.5928 0.8236; 0.3230 0.5954 0.5746; 0.4362 0.5934 0.3258; 0.3211 0.5926 0.0709; 0.3704 0.3553 0.8753; 0.3863 0.3559 0.6255; 0.3678 0.3583 0.3764; 0.3828 0.3571 0.1250; 0.4342 0.0865 0.8147; 0.3150 0.0903 0.5688; 0.4336 0.0897 0.3184; 0.3167 0.0894 0.0679; 0.1189 0.8844 0.8691; 0.1307 0.8926 0.6219; 0.1157 0.8957 0.3750; 0.1401 0.8878 0.1286; 0.1818 0.6518 0.8230; 0.0694 0.6563 0.5703; 0.1833 0.6605 0.3217; 0.0647 0.6618 0.0691; 0.1189 0.3935 0.8755; 0.1343 0.3940 0.6261; 0.1167 0.3953 0.3761; 0.1356 0.4026 0.1259; 0.1807 0.1579 0.8268; 0.0673 0.1586 0.5700; 0.1862 0.1603 0.3193; 0.0719 0.1730 0.0756"}}, "notes_on_the_results": {"doubts": ["In r²SCAN the tetragonal cell has distorted with the cell's own period, and only 53% of the Hf and Zr that could have eight bonds keep them. That can halve its permittivity. The other methods are in a less distorted form."]}, "run_times": ["one phase's search with PET-MAD, and its r²SCAN+rVV10 relaxations in our DFT code, 6 runs (95 atoms): 392 to 3,557 s each on 8 vCPUs (AMD EPYC, Intel Xeon).", "r²SCAN+rVV10 relaxations and responses to fields and strains, for 3 phases, in our DFT code (95 atoms): 6,771 s on 16 vCPUs (Intel Xeon Platinum 8488C).", "the phases relaxed again in r²SCAN, in our DFT code, with steps from PET-MAD (95 atoms): 197 s on 8 vCPUs (AMD EPYC).", "r²SCAN relaxations and responses to fields and strains, for 3 phases, in our DFT code (95 atoms): 1,669 s on 16 vCPUs (AMD EPYC).", "the phases relaxed again in PBEsol, in our DFT code, with steps from PET-MAD (95 atoms): 114 s on 8 vCPUs (AMD EPYC).", "PBEsol relaxations and responses to fields and strains, for 3 phases, in our DFT code (95 atoms): 1,715 s on 16 vCPUs (Intel Xeon).", "the phases relaxed again in LDA, in our DFT code, with steps from PET-MAD (95 atoms): 130 s on 8 vCPUs (AMD EPYC).", "LDA relaxations and responses to fields and strains, for 3 phases, in our DFT code (95 atoms): 1,172 s on 16 vCPUs (AMD EPYC).", "HSE06 relaxations and responses to fields and strains, for 3 phases, in our DFT code (95 atoms): 460 s on one H100."]}